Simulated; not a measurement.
{"formula": "YAgF4", "space_group": "P4/mmm", "property": "infrared spectrum", "method": {"name": "r²SCAN, from the harmonic vibrations at Γ and the Born charges", "program": "dft", "known_error": "In our tests of r²SCAN on 200 measured infrared and Raman lines of 41 crystals, half of the frequencies were within 1.6% and nine in ten within 7%, soft ones worst, but no intensity was compared with a measurement."}, "notes": ["Only a few kinds of bond are examined in naming a mode's motion, so it may also stretch others.", "The lines are at their harmonic, transverse frequencies. Stability away from Γ wasn't calculated. Intensities are areas, averaged over directions and for a mole of the formula as it's written. A relative one has the largest as 100, and is null where symmetry forbids the line. Brackets give the direction of the field that is absorbed. Only the main shares of the kinetic energy are given.", "The remaining notes are on the crystal's structure and ground state.", "r²SCAN puts Cu's and Ag's filled d levels too high, so such a compound's gap is typically 1 to 2 eV too narrow, and can close."], "caution": "The crystal's structure or ground state is in some doubt; see the notes after the results.", "values": {"infrared_active_lines": 5, "strongest_line_cm-1": 211, "its_intensity_km_per_mol": 843, "total_intensity_km_per_mol": 1568, "highest_polar_longitudinal_frequency_cm-1": 442, "lines": [{"frequency_cm-1": 85, "symmetry": "Eu (⊥ c)", "relative_intensity": 2, "raman_active": false, "kinetic_energy": "Ag 59%, Y 29%"}, {"frequency_cm-1": 144, "symmetry": "Eg", "relative_intensity": null, "raman_active": true, "kinetic_energy": "F 100%"}, {"frequency_cm-1": 151, "symmetry": "A2u (∥ c)", "relative_intensity": 10, "raman_active": false, "kinetic_energy": "Ag 59%, F 27%"}, {"frequency_cm-1": 152, "symmetry": "B2u", "relative_intensity": null, "raman_active": false, "kinetic_energy": "F 100%"}, {"frequency_cm-1": 211, "symmetry": "Eu (⊥ c)", "relative_intensity": 100, "raman_active": false, "kinetic_energy": "F 66%, Y 33%"}, {"frequency_cm-1": 303, "symmetry": "A2u (∥ c)", "relative_intensity": 48, "raman_active": false, "kinetic_energy": "Y 54%, F 45%", "motion": "stretches Y–F"}, {"frequency_cm-1": 333, "symmetry": "Eu (⊥ c)", "relative_intensity": 27, "raman_active": false, "kinetic_energy": "F 94%", "motion": "stretches Y–F"}, {"frequency_cm-1": 338, "symmetry": "B1g", "relative_intensity": null, "raman_active": true, "kinetic_energy": "F 100%"}, {"frequency_cm-1": 338, "symmetry": "Eg", "relative_intensity": null, "raman_active": true, "kinetic_energy": "F 100%", "motion": "stretches Y–F"}, {"frequency_cm-1": 420, "symmetry": "A1g", "relative_intensity": null, "raman_active": true, "kinetic_energy": "F 100%"}]}, "structure": {"cell": {"a": 3.817, "c": 5.851}, "sites": [["Ag", "1a", 0, 0, 0], ["Y", "1d", 0.5, 0.5, 0.5], ["F", "4i", 0, 0.5, 0.2852]], "relaxed_in": "r²SCAN", "starting_structure": "a calculated one, made by putting other elements into a structure from the Materials Project or the Crystallography Open Database and relaxing it with the learned potential PET-OMat"}, "ground_state": {"method": "r²SCAN", "program": "dft", "energy_above_hull_meV_per_atom": 43, "magnetic_order": "none"}, "notes_on_the_results": {"notes": ["By symmetry, the optical modes are A1g + B1g + 2Eg, seen in Raman spectra alone; 2A2u + 3Eu, seen in infrared spectra alone; and B2u, seen in neither.", "The Born charges, as means over directions and each element's atoms, are 1.40 for Ag, 3.75 for Y and −1.29 for F. A line's dipole needn't follow from the mean Born charges, since their principal values run from −1.57 to −1.02 for F.", "The remaining notes are on the crystal's structure and ground state.", "The crystal lies 43 meV per atom above another structure of this formula, one built by analogy with a form of KGdF₄, in space group Pnma."]}, "run_times": {"this_property": ["r²SCAN DFPT Γ-point phonons, permittivity and Born charges with their ground state (6 atoms, 100 k-points, further k-points of its own for the field's response): 22 s on 4 vCPUs (AMD EPYC)."]}}